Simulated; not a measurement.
{"formula": "Ba5N2", "space_group": "C2/c", "property": "Bader charges", "method": {"name": "r²SCAN+rVV10, with Bader's analysis of the density", "program": "our DFT code", "known_error": "In our tests on over 100 crystals, our DFT code's and VASP's mean charges of an element differed by 0.01 e in the median, and by about 0.3 e at most, in perchlorates, where our DFT code's match a calculation with all the electrons."}, "notes": ["Sites are numbered by element in the order of the structure's list, and are given only where an element's atoms differ by 0.05 e or more.", "A Bader charge is not an oxidation state: in a salt it's usually smaller, and in an alloy it also counts how the atoms share the space.", "Our own script averages the atoms' charges, and gives any maximum of the density on a bond between two like atoms of a non-metal or metalloid to those atoms."], "caution": "Some of these results are doubtful; see the notes after them.", "structure": {"cell": {"a": 19.278, "b": 9.31, "c": 7.228, "beta": 94.92}, "sites": [["Ba", "4e", 0, 0.0566, 0.25], ["Ba", "8f", 0.1011, 0.3455, 0.9876], ["Ba", "8f", 0.1761, 0.074, 0.655], ["N", "8f", 0.0992, 0.0883, 0.9406]], "relaxed_in": "r²SCAN+rVV10", "starting_structure": "a calculated one from the Alexandria database"}, "values": {"mean_charges_e": null}, "ground_state": {"method": "r²SCAN+rVV10", "program": "our DFT code", "energy_above_hull_meV_per_atom": 73, "magnetic_order": "ferromagnetic", "kind_of_order_is_decided_in_this_method": false}, "notes_on_the_results": {"notes": ["A run for this analysis departs from the ground state's: a moment differs by 0.65 μB. So one of the two isn't converged, or they are in different states. For that reason its figures, which follow, don't count as the crystal's values.", "Bader charges, in e, as each element's mean: Ba +0.74 and N −1.86.", "Where an element's atoms differ, their charges by site are: Ba1 +1.22, Ba2 +0.45 and Ba3 +0.80.", "The atoms' regions have mean volumes, in Å³, of: Ba 55.0 and N 24.1.", "The remaining notes are on the crystal's structure and ground state.", "The magnetic order is undecided, since a rougher run with opposed spins, which are slight within the atomic spheres, ended near or below parallel spins and wasn't followed up. DFT often gives a metal weak moments that the real one lacks, so this one's may not be real."]}, "run_times": {"this_property": ["Our DFT code, r²SCAN+rVV10 single point with Bader charges (14 atoms, 144 k-points, spin-polarised): 10 min on 16 vCPUs (AMD EPYC)."]}}